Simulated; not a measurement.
{"formula": "BaZnP2O7", "space_group": "P-1", "property": "point defect", "of": {"defect": "Li on Zn's site"}, "method": {"name": "DD-RSH-CAM supercell at one k-point, with the atoms held where r²SCAN left them after a search in PBEsol, and corrected for its size", "program": "VASP 6.6.1, with our DFT code for the band gap and the permittivities, and pydefect 0.10.1 for the correction", "known_error": "Four deep acceptors' levels were 0.4 to 1.2 eV deeper than measured."}, "notes": ["Charges from +1 to −1 were calculated, in a supercell of 88 atoms whose images lie 10.3 Å apart. There, at one mean-value k-point, away from Γ, VASP relaxed eight defect structures with PBEsol, and then, with r²SCAN, the best at each charge that the defect held. A relaxation stops, often at its first step in the second functional, once it is predicted to gain under 4 meV more in the first or 8 meV in the second, and that gain is counted. One that runs out of steps may have up to 50 meV left. The size correction (after Kumagai and Oba) uses a static permittivity of 7.0 to 10.5 by axis.", "Only the nearest neighbours are listed, so longer bonds may be left out.", "In our tests on nine oxides of Zn, Cd or main-group metals, DD-RSH-CAM's gap was always wider than the measured one, by 0.7 eV on average. So this gap may be too wide, and levels may lie nearer one edge or both than is given.", "The remaining notes are on the crystal's structure and ground state.", "The gap in r²SCAN is typically 20 to 30% too narrow, by our tests."], "caution": "Some of these results are doubtful; see the notes after them.", "values": {"host_band_gap_eV": 8.97, "stable_charges": [0, -1], "further_charges_may_be_stable": true, "transition_levels": [{"charges": "0/-1", "above_valence_band_eV": 2.42, "below_conduction_band_eV": 6.55}]}, "structure": {"cell": {"a": 5.311, "b": 7.357, "c": 7.595, "alpha": 102.57, "beta": 92.5, "gamma": 94.11}, "sites": [["Ba", "2i", 0.2018, 0.2765, 0.4317], ["Zn", "2i", 0.2007, 0.1119, 0.8946], ["P", "2i", 0.2972, 0.7689, 0.2855], ["P", "2i", 0.2949, 0.6887, 0.8998], ["O", "2i", 0.0677, 0.8857, 0.2974], ["O", "2i", 0.1112, 0.8447, 0.9061], ["O", "2i", 0.2153, 0.5218, 0.7534], ["O", "2i", 0.2702, 0.6275, 0.0901], ["O", "2i", 0.2951, 0.6521, 0.426], ["O", "2i", 0.4315, 0.2311, 0.1031], ["O", "2i", 0.4559, 0.1087, 0.7033]], "relaxed_in": "r²SCAN", "starting_structure": "a measured one from the Crystallography Open Database"}, "ground_state": {"method": "r²SCAN", "program": "our DFT code", "energy_above_hull_meV_per_atom": 0, "magnetic_order": "none"}, "notes_on_the_results": {"notes": ["VASP then ran DD-RSH-CAM on three of the defect's structures and on the perfect cell, with the atoms held. Those are the states that were stable in r²SCAN or might become so, and the hybrid hasn't tested any other charge. The valence-band top is the perfect cell's highest level, moved by r²SCAN's step from its k-point to the true top, and the gap of 9.0 eV is DD-RSH-CAM's by our DFT code. DD-RSH-CAM's share of exact exchange falls from 100% at short range to 35% at long range, which is the inverse of the crystal's electronic permittivity, and is half way between at 0.3 Å.", "As the Fermi level rises through the gap, the defect's charge goes from 0 to −1. (0/−1) lies 2.42 eV above the valence-band top and 6.55 eV below the conduction-band bottom. No positive state was found to be stable in the gap (but no starting structure put a second hole into the first one's distortion).", "Counting from the valence-band top, the study from r²SCAN's energies, in HSE06's gap of 6.5 eV, has (0/−1) at 1.71 eV. That puts (0/−1) 4.80 eV below HSE06's conduction-band bottom. That study's energy at a charge of 0 isn't plain r²SCAN's, whose self-interaction tends to spread a carrier. The trapped hole's energy is taken from its orbital, as calculated in the same structure without that carrier.", "At a charge of −1, it has 5 O at 2.02 to 2.38 Å, where Zn had 5 O at 1.96 to 2.28 Å. At a charge of 0, with one unpaired electron and 92% of the atoms' spin on two O, it has 5 O at 1.93 to 2.38 Å, where Zn had 5 O at 1.96 to 2.28 Å.", "At a charge of 0, DD-RSH-CAM leaves a force of 2.5 eV/Å, net of any in the perfect cell, on an atom, so that state might gain up to some tenths of an eV by relaxing. With self-interaction taken out, the study in r²SCAN traps a hole 1.71 eV from the valence-band top, at a charge of 0. Methods can differ by half an eV or more on such a carrier, even on one structure."]}, "run_times": {"this_property": ["Our DFT code, r²SCAN DFPT permittivity and Born charges with their ground state (22 atoms, 36 k-points, further k-points of its own for the field's response): 19 s on 16 vCPUs (AMD EPYC).", "Our DFT code, RPA@r²SCAN dielectric matrix at one q-point with its ground state (22 atoms, 2 k-points, 1,203 empty bands, 150 eV screening cutoff): 25 s on 16 vCPUs (AMD EPYC).", "Our DFT code, DD-RSH-CAM single point (22 atoms, 24 k-points): 1.7 min on 16 vCPUs (AMD EPYC).", "Our DFT code, DD-RSH-CAM's screened stand-in single point with band energies (22 atoms, 24 k-points, bands at 1 k-point): 2.0 min on 16 vCPUs (AMD EPYC).", "Our DFT code, r²SCAN single point (22 atoms, 36 k-points): 15 s on 4 vCPUs (AMD EPYC).", "Our DFT code, HSE06 single point with band energies (22 atoms, 24 k-points, bands at 1 k-point): 89 s on 16 vCPUs (AMD EPYC).", "Our DFT code, r²SCAN single point with band energies (22 atoms, 72 k-points, bands at 4 k-points): 10 s on 16 vCPUs (AMD EPYC).", "Our DFT code, r²SCAN DFPT Γ-point phonons, permittivity and Born charges with their ground state (22 atoms, 36 k-points, further k-points of its own for the field's response): 50 s on 16 vCPUs (AMD EPYC).", "pydefect, finite-size charge corrections, 17 runs: 2 to 4 s each on 4 vCPUs, summing to 40 s.", "Its runs, timed or not, include those on the perfect crystal, and the semilocal search for the defect's structures."]}}